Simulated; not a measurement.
{"formula": "Rb2Ag2BaCl6", "space_group": "C2/m", "property": "electric field gradients and quadrupole couplings", "method": {"name": "r²SCAN+rVV10", "program": "dft", "known_error": "In our tests on 74 crystals, 83 quadrupole couplings of various elements lay typically 10% from the measured ones, and within 25% four times in five, though small ones can be far off."}, "notes": ["The gradients are for atoms at rest. Vzz is the tensor's principal value of largest size. A coupling is the size of eQVzz/h, for the isotope's tabulated quadrupole moment Q (Stone, IAEA, INDC(NDS)-0833, 2021). A site's number counts its element's sites in the structure's order.", "The remaining notes are on the crystal's structure and ground state.", "r²SCAN+rVV10 puts Cu's and Ag's filled d levels too high, so such a compound's gap is typically 1 to 2 eV too narrow, and can close."], "values": {"sites": {"Rb": {"Vzz_1e21_V_per_m2": 0.63, "asymmetry": 0.55, "isotope": "87Rb", "quadrupole_coupling_size_MHz": 2.02, "highest_NQR_line_MHz": 1.06}, "Ag": {"Vzz_1e21_V_per_m2": 12.5, "asymmetry": 0.68}, "Ba": {"Vzz_1e21_V_per_m2": -8.41, "asymmetry": 0.46, "isotope": "137Ba", "quadrupole_coupling_size_MHz": 48.0, "highest_NQR_line_MHz": 24.8}, "Cl1": {"Vzz_1e21_V_per_m2": 8.82, "asymmetry": 0.04, "Vzz_axis": "towards a neighbouring Ag", "isotope": "35Cl", "quadrupole_coupling_size_MHz": 17.4, "highest_NQR_line_MHz": 8.71}, "Cl2": {"Vzz_1e21_V_per_m2": 5.8, "asymmetry": 0.51, "Vzz_axis": "towards a neighbouring Ag", "isotope": "35Cl", "quadrupole_coupling_size_MHz": 11.5, "highest_NQR_line_MHz": 5.97}}}, "structure": {"cell": {"a": 14.013, "b": 7.548, "c": 7.481, "beta": 116.45}, "sites": [["Rb", "4i", 0.2387, 0, 0.6823], ["Ag", "4i", 0.4308, 0, 0.2953], ["Ba", "2a", 0, 0, 0], ["Cl", "4i", 0.2364, 0, 0.115], ["Cl", "8j", 0.0704, 0.2616, 0.3406]], "relaxed_in": "r²SCAN+rVV10", "starting_structure": "a calculated one from the Alexandria database"}, "ground_state": {"method": "r²SCAN+rVV10", "program": "dft", "energy_above_hull_meV_per_atom": 98, "magnetic_order": "none"}, "notes_on_the_results": {"notes": ["By Löwdin's projections, Cl1's p orbital along the axis of Vzz holds 1.78 electrons, and the two across it 1.93 each on average; Cl2's p orbital along the axis of Vzz holds 1.83 electrons, and the two across it 1.90 each on average. These counts move charge from anions to cations, so they compare only between sites with like neighbours, and to about 0.03 electron. In our tests an imbalance of under 0.2 electron followed the gradient poorly."]}, "run_times": {"this_property": ["r²SCAN+rVV10 single point with electric field gradients (11 atoms, 120 k-points): 14 s on 16 vCPUs (Intel Xeon).", "r²SCAN+rVV10 single point (11 atoms, 120 k-points): 20 s on 16 vCPUs (Intel Xeon).", "Together these used 9.1 vCPU-minutes."]}}